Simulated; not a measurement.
{"formula": "Ba6Os2ON6", "space_group": "R-3", "property": "surface energy and work function", "of": {"face": "(1 0 -1 1)", "termination": "N, with Ba at 0.98 Å and OsN at 1.39 Å beneath it as cut"}, "method": {"name": "r²SCAN on a slab", "program": "dft", "known_error": "In our r²SCAN tests on four faces of Fe and Ni, work functions were 0.25 to 1.0 eV too low, and Fe's mean surface energy matched measurement; other magnets' are untested."}, "notes": ["The slab was started in the crystal's magnetic order, and no other was tried at the face.", "The surface stress is rough: in our test on one face of a metal, it went from 0.8 to 1.9 N/m with the mesh and the thickness.", "The moments are sizes, for each element's outermost atoms, however deep those lie. Each is within a sphere whose radius is about 0.4 of its atom's shortest bond, so a change in that bond at the face changes the value by that alone.", "The cut breaks 15.8 Ba–N (2.85 to 3.07 Å) bonds per nm², for the two new faces together.", "The slab is bare and stoichiometric. A learned potential (PET-OMat) chose its cut and starting positions, from which r²SCAN relaxed it. A reconstruction may have been missed, and no other thickness was tried.", "The values leave out spin–orbit coupling.", "The remaining notes are on the crystal's structure and ground state.", "The magnetic orders were compared without spin–orbit coupling, which is strong on Os, and can change which is lowest.", "r²SCAN can give a metal moments that are too large, or that the real one lacks, and can choose the wrong order."], "caution": "The crystal's structure or ground state is in some doubt; see the notes after the results.", "values": {"surface_energy_J_per_m2": 0.62, "work_function_eV": 1.75, "tensile_surface_stress_averaged_over_directions_N_per_m": 0.3, "outer_atoms_move_out_from_slab_middle_A": {"N": -0.38}, "moment_within_spheres_of_topmost_atoms_μB": {"Os": 0.2}, "their_moment_within_spheres_in_the_crystal_μB": {"Os": 0.37}}, "structure": {"cell": {"a": 8.087, "c": 17.32}, "sites": [["Ba", "18f", 0.0146, 0.4317, 0.7482], ["Os", "6c", 0, 0, 0.2492], ["O", "3a", 0, 0, 0], ["N", "18f", 0.0061, 0.2277, 0.2486]], "relaxed_in": "r²SCAN", "starting_structure": "a calculated one from the Materials Project", "slab": {"atoms": 30, "thickness_A": 12.9, "surface_cell": {"a": 7.41, "b": 7.47, "gamma": 114.0}}}, "ground_state": {"method": "r²SCAN", "program": "dft", "energy_above_hull_meV_per_atom": 0, "magnetic_order": "ferromagnetic", "kind_of_order_is_decided_in_this_method": false}, "notes_on_the_results": {"notes": ["The remaining notes are on the crystal's structure and ground state.", "The magnetic order is undecided, since the lowest states are too close to rank with confidence.", "A distortion to a lower symmetry strains the crystal by up to 0.6% and shifts atoms by up to 0.04 Å, which is averaged out in the structure that is given."]}, "run_times": {"this_property": ["The learned potential PET-OMat, first guess at the structure, which DFT may not use (15 atoms): 10 s on 4 vCPUs (Intel Xeon).", "The learned potential PET-OMat, screening and relaxations of candidate slabs, 4 runs: from 59 s (at most 96 atoms, 1 face) to 4.7 min (at most 96 atoms, 14 faces) on 16 vCPUs, summing to 9.5 min.", "r²SCAN relaxation in a fixed cell, 7 runs (spin-polarised, cell with vacuum): from 2.1 min (30 atoms, 25 k-points, 8 steps) to 18 min (60 atoms, 15 k-points, 16 steps) on 16 vCPUs (AMD EPYC), summing to 47 min.", "r²SCAN single point, 9 runs (spin-polarised): from 95 s (30 atoms, 49 k-points, cell with vacuum) to 9.0 min (60 atoms, 28 k-points, cell with vacuum) on 16 vCPUs (AMD EPYC), summing to 30 min.", "Together these used 23 vCPU-hours.", "These runs were for 5 cuts of its faces together."]}}